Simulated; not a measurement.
{"formula": "AgInSnS4", "space_group": "Imma", "property": "Bader charges", "method": {"name": "r²SCAN, with Bader's analysis of the density", "program": "our DFT code", "known_error": "In our tests on over 100 crystals, our DFT code's and VASP's mean charges of an element differed by 0.01 e in the median, and by about 0.3 e at most, in perchlorates, where our DFT code's match a calculation with all the electrons."}, "notes": ["A Bader charge is not an oxidation state: in a salt it's usually smaller, and in an alloy it also counts how the atoms share the space.", "Our own script averages the atoms' charges, and gives any maximum of the density on a bond between two like atoms of a non-metal or metalloid to those atoms.", "The values leave out spin–orbit coupling.", "The remaining notes are on the crystal's structure and ground state.", "r²SCAN puts Cu's and Ag's filled d levels too high, so such a compound's gap is typically 0.6 to 1.1 eV too narrow, and can close."], "values": {"mean_charges_e": {"Ag": 0.47, "In": 1.45, "Sn": 1.68, "S": -0.9}, "mean_basin_volumes_Å3": {"Ag": 22.7, "In": 15.2, "Sn": 15.1, "S": 26.4}}, "structure": {"cell": {"a": 7.65, "b": 7.657, "c": 10.825}, "sites": [["Ag", "4e", 0, 0.25, 0.6177], ["In", "4a", 0, 0, 0], ["Sn", "4c", 0.25, 0.25, 0.25], ["S", "8h", 0, 0.0186, 0.2457], ["S", "8i", 0.2324, 0.25, 0.014]], "relaxed_in": "r²SCAN", "starting_structure": "a calculated one from the Materials Project"}, "ground_state": {"method": "r²SCAN", "program": "our DFT code", "energy_above_hull_meV_per_atom": 0, "magnetic_order": "none"}, "run_times": {"this_property": ["Our DFT code, r²SCAN single point with Bader charges (14 atoms, 5×5×5 k-mesh): 20 s on 4 vCPUs (AMD EPYC)."]}}